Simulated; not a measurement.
{"formula": "Mo4Co3", "space_group": "P6/mmm", "property": "magnetic ordering temperature, exchange couplings and magnons", "method": {"name": "r²SCAN linear response, with a classical Monte Carlo", "program": "The DFT code and UppASD 6.0.2"}, "notes": ["The spins are turned slightly, with all the electrons free to relax, and the energy is mapped on E = −Σ J e·e over pairs of unit vectors, so a positive J favours parallel spins.", "The response is on a k-mesh of 1,210 points, with 82 empty bands and a smearing of 0.1 eV.", "The model leaves out anisotropy, which can hold a collinear order against a small gain.", "The Curie–Weiss temperature is much rougher than an ordering temperature, and can have the wrong sign where couplings compete.", "A coupling's neighbours are the number of such pairs that an atom of its first site has, on average.", "An element's sites are numbered as they come in the structure.", "The remaining notes are on the crystal's structure and ground state.", "r²SCAN puts the magnetic metals Cr, Fe and Co too low in energy beside many of their compounds, so one that has been made can seem unstable, most of all where that element is among its competing phases.", "r²SCAN can give a metal moments that are too large, or that the real one lacks, and can choose the wrong order."], "caution": "Some of these results are doubtful; see the notes after them.", "values": {"curie_temperature_K": null, "mean_field_temperature_K": null, "curie_weiss_temperature_K": 971, "model_keeps_the_order": false, "magnon_bandwidth_meV": null, "mean_spins_with_what_they_induce_μB": {"Co": 1.6}, "chief_couplings": [{"pair": "Co–Co", "distance_Å": 2.37, "neighbours": 4, "J_meV": 68.4}, {"pair": "Co–Co", "distance_Å": 4.1, "neighbours": 4, "J_meV": 4.8}, {"pair": "Co–Co", "distance_Å": 4.73, "neighbours": 6, "J_meV": -8.3}, {"pair": "Co–Co", "distance_Å": 4.86, "neighbours": 2, "J_meV": -4.9}, {"pair": "Co–Co", "distance_Å": 5.4, "neighbours": 8, "J_meV": 1.2}, {"pair": "Co–Co", "distance_Å": 6.78, "neighbours": 8, "J_meV": 1.6}, {"pair": "Co–Co", "distance_Å": 6.78, "neighbours": 4, "J_meV": 1.2}]}, "structure": {"cell": {"a": 4.731, "c": 4.858}, "sites": [["Mo", "2c", "1/3", "2/3", 0], ["Mo", "2e", 0, 0, 0.2428], ["Co", "3g", 0.5, 0, 0.5]], "relaxed_in": "r²SCAN", "starting_structure": "a calculated one from the Alexandria database"}, "ground_state": {"method": "r²SCAN", "program": "dft", "energy_above_hull_meV_per_atom": 121, "magnetic_order": "ferromagnetic"}, "notes_on_the_results": {"notes": ["In this calculation it is a metal. The moment on Mo1 (0.13 μB) counts as induced, and not as a spin.", "All of one atom's couplings add up to: Co +251 meV. The model fades them out between 7 and 14 Å, and each sum is of the faded ones, though the chief couplings are given whole.", "Cooled in UppASD, the model ends in another collinear order, 2.4 meV per spin below this order. That gain is 1.9% of the cooled state's energy. In that state the Co–Co pairs at 6.78 Å that are parallel in this order have a mean cosine of −1.00, and the Co–Co pairs at 7.92 Å that are parallel in this order have a mean cosine of −1.00.", "In a classical Monte Carlo (UppASD) the cooled state orders at 484 K, against 990 K in mean field. Since that state isn't the collinear order that was calculated, neither of its temperatures is given as a value. Couplings from small turns may not hold so far from the calculated order, so they suggest only that turning some spins would lower it. In one direction its order has next to no stiffness, since its layers or chains are hardly coupled or since couplings cancel, and a lone layer or chain of such spins never quite orders. So the Monte Carlo's figure is only an estimate: the temperature at which the order spreads across the finite sample that was simulated, or across one of its layers. Whether and where the real crystal orders would depend on its anisotropy and on quantum fluctuations, which are left out."]}, "run_times": {"this_property": ["r²SCAN single point (7 atoms, 6×6×6 k-mesh, spin-polarised, light settings): 11 s on 4 vCPUs (AMD EPYC).", "r²SCAN single point with exchange couplings (7 atoms, 1,210 k-points, spin-polarised): 19 min on 16 vCPUs (AMD EPYC).", "UppASD, classical Heisenberg Monte Carlo temperature scan with the model's ground state (3 spins and 525 couplings per cell, supercells of some thousands of spins): 99 s on 16 vCPUs (AMD EPYC).", "Together these used 5.6 vCPU-hours."]}}